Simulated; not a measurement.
{"formula": "Y2Ni2In", "space_group": "Cmmm", "property": "relaxed structure and formation energy", "method": {"name": "r²SCAN", "program": "dft", "known_error": "On alloys and other crystals with few anions or none in our tests, it missed measured formation enthalpies by 0.05 eV per atom and volumes by 1.5% on average."}, "notes": ["A learned potential took the relaxation's first steps, and DFT finished it. No distortion of lower symmetry was looked for, except any that an order of spins or orbitals brings, so the crystal may be unstable against one.", "The hull is built from a list of measured and predicted phases of these elements, in the same method. Most of those were relaxed by a learned potential and then loosely by DFT, which in a few left the potential's cell as it was.", "In our tests the cohesive energies of 22 transition metals missed by 0.4 eV per atom on average, and a compound carries its elements' errors in proportion.", "The states at the Fermi level are averaged over about 0.1 eV."], "structure": {"cell": {"a": 3.868, "b": 14.222, "c": 3.697}, "sites": [["Y", "4i", 0, 0.1374, 0], ["Ni", "4j", 0, 0.2995, 0.5], ["In", "2c", 0.5, 0, 0.5]], "relaxed_in": "r²SCAN", "before_relaxation": {"source": "a calculated one from the Materials Project", "space_group": "Cmmm", "cell": {"a": 3.855, "b": 14.165, "c": 3.719}, "sites": [["Y", "4i", 0, 0.1369, 0], ["Ni", "4j", 0, 0.3, 0.5], ["In", "2c", 0.5, 0, 0.5]]}}, "values": {"formation_energy_eV_per_atom": -0.537, "energy_above_hull_meV_per_atom": 0, "cohesive_energy_eV_per_atom": 4.53, "band_gap_eV": 0.0, "states_at_fermi_level_per_eV_per_atom": 0.53, "unenhanced_sommerfeld_coefficient_mJ_per_K2_per_mol_of_atoms": 1.24, "density_g_per_cm3": 6.7, "volume_Å3_per_atom": 20.34, "magnetic_order": "none", "dimensions_of_bonding": 3, "is_polar": false, "nearest_neighbours_Å": {"Ni–Ni": 2.39, "Y–Ni": 2.82, "Ni–In": 2.85}, "neighbours": {"Y": "6 Ni (4 at 2.82 and 2 at 2.96 Å), 4 In at 3.31 Å and 4 Y (2 at 3.70 and 2 at 3.74 Å)", "Ni": "2 Ni at 2.39 Å (108° apart), 6 Y (4 at 2.82 and 2 at 2.96 Å) and 1 In at 2.85 Å", "In": "2 Ni at 2.85 Å (180° apart), 8 Y at 3.31 Å and 2 In at 3.70 Å"}, "lowest_mixture_of_other_formulas": [{"formula": "Y11Ni4In9", "space_group": "Cmmm", "share_of_atoms": 0.533, "formation_energy_eV_per_atom": -0.612, "structure_is_from": "the Materials Project"}, {"formula": "Y15Ni32", "space_group": "F-43m", "share_of_atoms": 0.43, "formation_energy_eV_per_atom": -0.371, "structure_is_from": "the Materials Project"}, {"formula": "YNi", "space_group": "Pnma", "share_of_atoms": 0.037, "formation_energy_eV_per_atom": -0.374, "structure_is_from": "the Materials Project"}], "energy_above_that_mixture_meV_per_atom": -37}, "notes_on_the_results": {"notes": ["The formation energy is relative to hcp Y (ferromagnetic in r²SCAN, unlike the real metal; the moments lower it by about 40 meV per atom), ferromagnetic fcc Ni and tetragonal In.", "Another structure of this formula, one built by analogy with a form of La₂Ni₂In, in space group Pbam, lies 16 meV per atom above the crystal.", "The relaxed crystal is itself among the listed phases, one from the Materials Project, and the Materials Project or the COD lists a sample in its space group.", "No lower state came from starting with parallel or opposed spins."]}, "run_times": {"relaxation_and_ground_state": ["r²SCAN single point, 11 runs: from 5 s (5 atoms, 320 k-points, light settings) to 82 s (10 atoms, 160 k-points, spin-polarised, light settings) on 4 vCPUs, summing to 5.9 min.", "r²SCAN single point (10 atoms, 168 k-points, spin-polarised, light settings): 15 s on 16 vCPUs (AMD EPYC).", "r²SCAN relaxation (5 atoms, 384 k-points, 8 steps): 47 s on 4 vCPUs (AMD EPYC).", "r²SCAN single point with band energies (5 atoms, 448 k-points, bands at 351 k-points): 22 s on 4 vCPUs (AMD EPYC).", "Together these used 32 vCPU-minutes."]}}